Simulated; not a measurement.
{"formula": "La2O3", "space_group": "Ia-3", "property": "orbital make-up of the electronic states", "method": {"name": "r²SCAN, with Löwdin's projections of the states", "program": "our DFT code", "known_error": "In our tests on 61 crystals, our DFT code and VASP agreed within 0.05 eV on a centre and 1 point on a share nine times in ten, but another choice of orbitals often changes a share by 10 to 60% of itself, and typically moves a centre by 0.1 eV, or by 0.3 for an early metal's d and 0.7 for a metal's p."}, "notes": ["Our DFT code projects the states on free atoms' orbitals, made orthogonal by Löwdin's method, and our own script averages over energy, so counts and shares are approximate.", "A shell's centre is the mean energy of the middle 80% of its filled states, over all its element's atoms, and its marks are the means around their 10% and 90% points. Its count includes its share of the bonds, so a formally empty shell has one too.", "What a shell has below the lowest energy that is counted, as in the 2s bands of N, O and F, is left out, so its count can be short.", "Energies are from the valence-band top, and states are counted down to −12 eV. A shell may have gaps between its marks, so its centre is a mean and needn't be a level. Weight in a distant band can pull a mark far out, and the centre too.", "The shares of the highest filled and the lowest empty state are means over any states that are degenerate with them. Those within 0.3 eV can differ, since a flatter band nearby can outweigh that state.", "The d shell of La is wide enough to take in part of the neighbours' states, so its weight in the filled states can be too high.", "The f shell of La is empty in the free atom, so its count is mixed in from other states, and its weight in the filled states depends much on the projection.", "r²SCAN puts the empty f levels of La too low, so their share of the lowest empty states can be too high.", "The remaining notes are on the crystal's structure and ground state.", "The gap in r²SCAN is typically 20 to 30% too narrow, by our tests."], "caution": "Some of these results are doubtful; see the notes after them.", "values": {"filled_shells": {"La 5d": {"electrons_per_atom": 1.2, "centre_eV": -1.58, "lower_mark_eV": -2.2, "upper_mark_eV": -0.7}, "La 4f": {"electrons_per_atom": 0.2, "centre_eV": -0.75, "lower_mark_eV": -1.7, "upper_mark_eV": -0.2}, "O 2p": {"electrons_per_atom": 4.8, "centre_eV": -1.1, "lower_mark_eV": -2.0, "upper_mark_eV": -0.3}}, "shares_within_0.3_eV_of_the_valence_band_top_percent": {"O 2p": 88, "La 4f": 4, "La 5d": 2, "the rest": 6}, "shares_within_0.3_eV_of_the_conduction_band_bottom_percent": {"La 5d": 26, "La 4f": 17, "O 2p": 7, "the rest": 50}, "shares_of_the_highest_filled_state_percent": {"O 2p": 89, "La 4f": 4, "La 5d": 1, "the rest": 7}, "shares_of_the_lowest_empty_state_percent": {"La 5d": 20, "La 4f": 15, "O 2p": 6, "the rest": 60}}, "structure": {"cell": {"a": 11.38}, "sites": [["La", "8a", 0, 0, 0], ["La", "24d", 0.2789, 0, 0.25], ["O", "48e", 0.102, 0.1392, 0.6285]], "relaxed_in": "r²SCAN", "starting_structure": "a calculated one from the Materials Project"}, "ground_state": {"method": "r²SCAN", "program": "our DFT code", "energy_above_hull_meV_per_atom": 0, "magnetic_order": "none"}, "notes_on_the_results": {"notes": ["The rest of the states lies in shells that aren't named, such as most elements' outer s, or in no orbital, as between the atoms. At the conduction-band bottom it is so large that the named shells are a poor description. Most metals' empty p shells aren't projected on, so their neighbours' counts and shares take in part of that weight."]}, "run_times": {"this_property": ["Our DFT code, r²SCAN single point with density of states (40 atoms, 3×3×3 k-mesh, 7×7×7 k-mesh for the density of states): 42 s on 16 vCPUs (AMD EPYC)."]}}